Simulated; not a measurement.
{"formula": "Nd(HF)(BF4)2F", "space_group": "P2_1/m", "property": "electronic permittivity and Born charges", "method": {"name": "HSE06 perturbation theory, with the ions held, on the structure from r²SCAN", "program": "our DFT code", "known_error": "In our tests of HSE06 on 19 crystals without moments, the electronic permittivity was typically 2% from the measured one, and at worst 35% too low, but no tested crystal was molecular or hydrogen-bonded or had 4f in the core."}, "notes": ["The indices and the reflectance, at normal incidence, hold well below the gap and above the vibrations, and the polarisability is by Clausius and Mossotti's relation. A single permittivity is a mean over directions, and the single index and the reflectance follow from the mean electronic permittivity. The principal indices are listed lowest first, and the birefringence is their spread.", "Tensors have x along a and y in the plane of a and b, and a Born tensor is that of the atom at its site's listed position, with a row for each direction of the field. An element's sites are numbered in the structure's order.", "The structure's stability wasn't tested in HSE06.", "The remaining notes are on the crystal's structure and ground state.", "Nd is calculated as trivalent, with its 4f electrons held in the core, so their moment and levels are left out. Its PAW file is pslibrary's, regenerated with an added f projector that was set by agreement with VASP.", "The gap in r²SCAN is usually too narrow, but the 4f levels that are left out, above all Pr's and Tb's, can really lie inside a wide gap, and make the real one narrower still."], "structure": {"cell": {"a": 7.143, "b": 5.878, "c": 8.719, "beta": 112.97}, "sites": [["Nd", "2e", 0.2345, 0.25, 0.1574], ["B", "2e", 0.4219, 0.25, 0.8108], ["B", "2e", 0.739, 0.25, 0.5495], ["H", "2e", 0.9447, 0.25, 0.3616], ["F", "2a", 0, 0, 0], ["F", "2e", 0.2796, 0.25, 0.8868], ["F", "2e", 0.3298, 0.25, 0.6421], ["F", "2e", 0.5735, 0.25, 0.396], ["F", "2e", 0.9506, 0.25, 0.2532], ["F", "2e", 0.9196, 0.25, 0.524], ["F", "4f", 0.2683, 0.556, 0.3593], ["F", "4f", 0.4516, 0.5557, 0.1317]], "relaxed_in": "r²SCAN", "starting_structure": "a calculated one from the Materials Project"}, "values": {"electronic_permittivity": 1.95, "refractive_index": 1.39, "principal_refractive_indices": [1.39, 1.397, 1.397], "birefringence": 0.007, "reflectance_below_the_gap": 0.027, "electronic_polarisability_Å3_per_formula_unit": 9.64, "electronic_permittivity_tensor": [[1.93, 0, 0], [0, 1.95, 0], [0, 0, 1.95]], "born_charges_e": [{"site": "Nd", "mean": 3.94, "tensor": [[3.8, 0, 0.18], [0, 4.18, 0], [0.28, 0, 3.84]]}, {"site": "B1", "mean": 2.49, "tensor": [[2.57, 0, 0.02], [0, 2.56, 0], [-0.24, 0, 2.34]]}, {"site": "B2", "mean": 2.55, "tensor": [[2.46, 0, 0.11], [0, 2.58, 0], [-0.17, 0, 2.62]]}, {"site": "H", "mean": 0.8, "tensor": [[0.79, 0, -0.62], [0, 0.44, 0], [-0.4, 0, 1.18]]}, {"site": "F1", "mean": -1.28, "tensor": [[-1.12, -0.59, -0.51], [-0.64, -1.49, -0.7], [-0.54, -0.66, -1.24]]}, {"site": "F2", "mean": -0.98, "tensor": [[-1.39, 0, 0.57], [0, -0.57, 0], [0.56, 0, -0.99]]}, {"site": "F3", "mean": -0.82, "tensor": [[-0.6, 0, -0.06], [0, -0.6, 0], [-0.01, 0, -1.24]]}, {"site": "F4", "mean": -0.99, "tensor": [[-0.92, 0, -0.58], [0, -0.58, 0], [-0.54, 0, -1.48]]}, {"site": "F5", "mean": -0.79, "tensor": [[-0.99, 0, 0.46], [0, -0.47, 0], [0.38, 0, -0.91]]}, {"site": "F6", "mean": -0.93, "tensor": [[-1.4, 0, 0.38], [0, -0.52, 0], [0.41, 0, -0.88]]}, {"site": "F7", "mean": -1.0, "tensor": [[-0.61, 0.19, 0.13], [0.23, -1.37, -0.57], [0.2, -0.59, -1.01]]}, {"site": "F8", "mean": -1.0, "tensor": [[-0.99, -0.58, -0.1], [-0.59, -1.4, -0.21], [-0.06, -0.16, -0.61]]}]}, "ground_state": {"method": "r²SCAN", "program": "our DFT code", "energy_above_hull_meV_per_atom": 0, "magnetic_order_without_4f_moments": "none"}, "run_times": {"this_property": ["Our DFT code, HSE06 single point (28 atoms, 8 k-points): 56 s on 16 vCPUs (AMD EPYC).", "Our DFT code, HSE06 DFPT permittivity and Born charges with their ground state (28 atoms, 8 k-points): 4.7 min on 16 vCPUs (AMD EPYC).", "Together these used 90 vCPU-minutes."]}}